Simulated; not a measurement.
{"material": "SrZr₀.₅Sn₀.₅O₃/YSc₀.₅In₀.₅O₃ on SrZr₀.₅Sn₀.₅O₃(001)", "family": "junctions of perovskite oxides", "design": {"substrate": "SrZr0.5Sn0.5O3", "face": "001", "first": "SrZr0.5Sn0.5O3", "second": "YSc0.5In0.5O3"}, "junction": "SrZr₀.₅Sn₀.₅O₃/YSc₀.₅In₀.₅O₃ on SrZr₀.₅Sn₀.₅O₃(001)", "structure": "perovskite", "substrate": "SrZr₀.₅Sn₀.₅O₃", "face": "(001)", "method": {"program": "dft", "version": "0.2.0 for most permittivities and relaxations of superlattices", "settings": "PAW at 520 eV. Each layer is relaxed in r²SCAN as a strained bulk crystal. Its band edges are those of a dielectric-dependent hybrid, which is PBE0 with its share of exact exchange set once to the inverse of the layer's electronic permittivity in r²SCAN. r²SCAN adds the shifts from a finer k-mesh and from spin–orbit coupling. The potentials at the atoms of an r²SCAN superlattice line up the two layers, whose middles are held while the interfaces relax, and the barriers are the mean of its two interfaces'."}, "check_against_measurements": {"summary": "The barrier for holes was compared with five measured junctions (Schafranek et al., 2011; Treske et al., 2015; Baniecki et al., 2017; Kim et al., 2019; Hoffmann et al., 2026), which are too few for a verdict. Two of the five are photoemission values that their authors think 0.3 and 0.4 eV too small, and two more junctions were left out since laboratories disagree. Its mean error was 0.58 eV in a value, more than the measured values' mean size of 0.34 eV, and 0.43 eV in a change between two junctions, which beats predicting no change (0.73 eV) only through one of the five. Two barriers calculated as 1.1 eV were measured as 0.16 and 0.30 eV, and one calculated as −0.54 eV as 0.15 eV. HSE06, which hadn't been chosen beforehand, did better on the same five, with 0.37 eV in a value and 0.16 eV in a change. The barrier for electrons did worse than predicting no change, with a mean error of 1.2 eV on six junctions, whose values were derived from valence offsets and gaps, or from tunnelling fits that their authors call underestimates (Kim et al., 2017 and 2019; Cho et al., 2021). Alloys and the gaps are unchecked.", "properties": {"barrier for holes": {"bar": "missed, with too few cases, an error in a change of 0.43 eV, against a bar of 0.35 and 0.73 for predicting no change, and an error in a value of 0.58 eV, against a bar of 0.17", "least_change_taken_as_resolved": "0.75 eV"}}, "failed": {"barrier for electrons": "an error in a change of 0.83 eV, against a bar of 0.13 and 0.27 for predicting no change"}}, "warnings": "An alloy is one small ordered cell, the interfaces are undoped, and the atoms don't vibrate. Whether a layer could be grown, or would relax its strain, separate or take another structure, is untested. Each bulk layer keeps a centre of inversion, so a ferroelectric is calculated unpolarised. The superlattice's free planes can polarise. In five junctions with a titanate, barring their moves in the plane changed the r²SCAN line-up by up to 0.05 eV. Relaxed in the DFT code's r²SCAN, eleven alloys' lattice constants lay from 0.1% below to 0.8% above the interpolated ones, so an alloy's strains can be out by that much. Two B cations in equal amounts are in rock-salt order, whose gap may be far from a random alloy's. The layers share an AO plane at one interface and a BO₂ plane at the other, and the barriers are the mean of the two. Those planes leave no charge even where the cations' valences differ, so any electron gas is left out.", "definitions": "The barrier for electrons is the second layer's conduction edge less the first's, and that for holes is the first's valence edge less the second's. Of the four methods, the last is the result, and the only one that the check against measurements speaks of. The substrate only sets the lattice in the plane. Strain is positive under tension, against a lattice that in an alloy is interpolated linearly between calculated ones.", "barriers_from_the_first_layer_into_the_second_eV": {"r²SCAN": {"electrons": 0.245, "holes": -0.514}, "HSE06": {"electrons": 0.147, "holes": -0.569}, "dielectric-dependent hybrid": {"electrons": 0.066, "holes": -0.67}, "that hybrid with spin–orbit coupling": {"electrons": 0.065, "holes": -0.671}}, "calculated_alignment": "between straddling and staggered, as one barrier is under 0.1 eV", "layers": [{"material": "SrZr₀.₅Sn₀.₅O₃", "is_an_ordered_model_of_an_alloy": true, "strains_along_the_cell_vectors_in_the_plane_percent": [0.0, 0.0], "principal_strains_in_the_plane_percent": [0.0, 0.0], "strain_along_the_growth_percent": -0.05, "mean_bonds_A": {"Zr–O": 2.089, "Sn–O": 2.063}, "mean_B_O_B_angles_degrees": {"in the plane": 158.5, "across the plane": 158.0}, "electronic_permittivity_r2scan": 4.01, "share_of_exact_exchange": 0.249, "orbitals_of_the_edges_r2scan": {"valence": {"O 2p": 0.987}, "conduction": {"O 2s": 0.121, "O 2p": 0.113, "Zr 5s": 0.013, "Zr 4d": 0.431, "Sn 5s": 0.32}}, "gap_eV": {"r²SCAN": 4.879, "HSE06": 5.948, "dielectric-dependent hybrid": 6.7, "that hybrid with spin–orbit coupling": 6.703}, "structure_before_relaxing_A": {"symbols": ["O", "O", "O", "O", "O", "O", "O", "O", "O", "O", "O", "O", "Zr", "Sn", "Sn", "Zr", "Sr", "Sr", "Sr", "Sr"], "cell": [[5.768, 0.0, 0.0], [0.0, 5.768, 0.0], [0.0, 0.0, 8.157]], "positions": [[1.2978, 1.5862, -0.20393], [4.1818, 1.2978, 0.20393], [1.5862, 4.4702, -0.20393], [4.4702, 4.1818, 0.20393], [0.288394, 0.0, 2.03925], [2.595606, 2.884, 2.03925], [1.2978, 1.5862, 4.28243], [4.1818, 1.2978, 3.87457], [1.5862, 4.4702, 4.28243], [4.4702, 4.1818, 3.87457], [-0.288394, 0.0, 6.11775], [3.172394, 2.884, 6.11775], [0.0, 0.0, 0.0], [2.884, 2.884, 0.0], [0.0, 0.0, 4.0785], [2.884, 2.884, 4.0785], [2.884, 0.0, 2.03925], [0.0, 2.884, 2.03925], [2.884, 0.0, 6.11775], [0.0, 2.884, 6.11775]]}, "structure_after_relaxing_A": {"symbols": ["O", "O", "O", "O", "O", "O", "O", "O", "O", "O", "O", "O", "Zr", "Sn", "Sn", "Zr", "Sr", "Sr", "Sr", "Sr"], "cell": [[5.768, 0.0, 0.0], [0.0, 5.768, 0.0], [-0.006805, 0.0, 8.152846]], "positions": [[1.263969, 1.632465, 7.862575], [4.131867, 1.267643, 0.286147], [1.629328, 4.500357, 7.8667], [4.497226, 4.135535, 0.290272], [0.38661, 0.079028, 2.051877], [2.493987, 2.963028, 2.024547], [1.244465, 1.616357, 4.36257], [4.151371, 1.251535, 3.786151], [1.609824, 4.516465, 4.366695], [4.51673, 4.151643, 3.790277], [5.374585, -0.079028, 6.10097], [3.267208, 2.804972, 6.1283], [-0.0, -0.0, 0.0], [2.884, 2.884, -0.0], [-0.003402, -0.0, 4.076423], [2.880598, 2.884, 4.076423], [2.913039, -0.14629, 2.034009], [-0.032441, 2.73771, 2.042415], [2.848156, 0.14629, 6.118838], [0.025637, 3.03029, 6.110432]]}}, {"material": "YSc₀.₅In₀.₅O₃", "is_an_ordered_model_of_an_alloy": true, "strains_along_the_cell_vectors_in_the_plane_percent": [2.54, 2.54], "principal_strains_in_the_plane_percent": [2.54, 2.54], "strain_along_the_growth_percent": -2.21, "mean_bonds_A": {"In–O": 2.185, "Sc–O": 2.12}, "mean_B_O_B_angles_degrees": {"in the plane": 140.6, "across the plane": 132.6}, "electronic_permittivity_r2scan": 4.3, "share_of_exact_exchange": 0.233, "orbitals_of_the_edges_r2scan": {"valence": {"O 2p": 0.989, "Y 4d": 0.006}, "conduction": {"O 2s": 0.25, "O 2p": 0.119, "In 5s": 0.19, "Sc 3s": 0.006, "Sc 4s": 0.093, "Sc 3d": 0.008, "Y 4s": 0.012, "Y 5s": 0.276, "Y 4d": 0.046}}, "gap_eV": {"r²SCAN": 4.61, "HSE06": 5.526, "dielectric-dependent hybrid": 6.096, "that hybrid with spin–orbit coupling": 6.096}, "structure_before_relaxing_A": {"symbols": ["O", "O", "O", "O", "O", "O", "O", "O", "O", "O", "O", "O", "In", "Sc", "Sc", "In", "Y", "Y", "Y", "Y"], "cell": [[5.768, 0.0, 0.0], [0.0, 5.768, 0.0], [0.0, 0.0, 7.836074]], "positions": [[1.2978, 1.5862, -0.195901], [4.1818, 1.2978, 0.195901], [1.5862, 4.4702, -0.195901], [4.4702, 4.1818, 0.195901], [0.288402, 0.0, 1.959019], [2.595598, 2.884, 1.959019], [1.2978, 1.5862, 4.113938], [4.1818, 1.2978, 3.722137], [1.5862, 4.4702, 4.113938], [4.4702, 4.1818, 3.722137], [-0.288402, 0.0, 5.877056], [3.172402, 2.884, 5.877056], [0.0, 0.0, 0.0], [2.884, 2.884, 0.0], [0.0, 0.0, 3.918037], [2.884, 2.884, 3.918037], [2.884, 0.0, 1.959019], [0.0, 2.884, 1.959019], [2.884, 0.0, 5.877056], [0.0, 2.884, 5.877056]]}, "structure_after_relaxing_A": {"symbols": ["O", "O", "O", "O", "O", "O", "O", "O", "O", "O", "O", "O", "In", "Sc", "Sc", "In", "Y", "Y", "Y", "Y"], "cell": [[5.768, 0.0, 0.0], [0.0, 5.768, 0.0], [0.048418, 0.0, 7.779313]], "positions": [[1.136118, 1.853683, 7.308891], [3.924152, 1.090285, 0.517793], [1.892266, 4.677715, 7.26152], [4.6803, 3.914317, 0.470422], [0.777261, 0.380302, 1.967978], [2.130948, 3.264302, 1.921678], [1.064361, 1.793715, 4.407449], [3.995909, 1.030317, 3.419235], [1.820509, 4.737683, 4.360078], [4.752057, 3.974285, 3.371864], [5.039157, -0.380302, 5.811335], [3.68547, 2.503698, 5.857635], [0.0, -0.0, 0.0], [2.884, 2.884, -0.0], [0.024209, -0.0, 3.889657], [2.908209, 2.884, 3.889657], [2.929923, -0.315796, 1.965201], [-0.021714, 2.568204, 1.924455], [2.886495, 0.315796, 5.814112], [0.070132, 3.199796, 5.854858]]}}], "superlattice": {"thicknesses_A": {"SrZr₀.₅Sn₀.₅O₃": 22.4, "YSc₀.₅In₀.₅O₃": 25.3}, "atoms_held": [1, 3, 6, 8, 11, 14, 17, 20, 23, 26, 29, 31, 34, 36, 39, 42, 45, 48, 51, 53, 56, 59, 63, 66, 70, 73, 76, 79, 82, 85, 89, 92, 95, 98, 102, 105, 108, 111, 115, 118], "structure_before_relaxing_A": {"symbols": ["O", "O", "O", "O", "O", "O", "O", "O", "O", "O", "O", "O", "O", "O", "O", "O", "O", "O", "O", "O", "O", "O", "O", "O", "O", "O", "O", "O", "O", "O", "O", "O", "O", "Zr", "Zr", "Zr", "Sn", "Sn", "Sn", "Sn", "Sn", "Zr", "Zr", "Zr", "Sr", "Sr", "Sr", "Sr", "Sr", "Sr", "Sr", "Sr", "Sr", "Sr", "Sr", "O", "O", "O", "O", "O", "O", "O", "O", "O", "O", "O", "O", "O", "O", "O", "O", "O", "O", "O", "O", "O", "O", "O", "O", "O", "O", "O", "O", "O", "O", "O", "O", "O", "O", "O", "O", "O", "O", "O", "In", "In", "In", "Sc", "Sc", "Sc", "Sc", "Sc", "Sc", "Sc", "In", "In", "In", "Y", "Y", "Y", "Y", "Y", "Y", "Y", "Y", "Y", "Y", "Y", "Y", "Y"], "cell": [[5.768, 0.0, 0.0], [0.0, 5.768, 0.0], [0.138645, 0.0, 47.703094]], "positions": [[1.409419, 1.632465, 47.412822], [1.263969, 1.632465, 7.862575], [1.257164, 1.632465, 16.015421], [4.125062, 1.267643, 8.438993], [4.118257, 1.267643, 16.591839], [1.774778, 4.500357, 47.416947], [1.629328, 4.500357, 7.8667], [1.622523, 4.500357, 16.019546], [4.490421, 4.135535, 8.443118], [4.483616, 4.135535, 16.595964], [0.38661, 0.079028, 2.051877], [0.379805, 0.079028, 10.204723], [0.373, 0.079028, 18.357569], [2.493987, 2.963028, 2.024547], [2.487182, 2.963028, 10.177393], [2.480377, 2.963028, 18.330239], [1.244465, 1.616357, 4.36257], [1.23766, 1.616357, 12.515416], [1.230855, 1.616357, 20.668262], [4.151371, 1.251535, 3.786151], [4.144566, 1.251535, 11.938997], [4.137761, 1.251535, 20.091843], [1.609824, 4.516465, 4.366695], [1.603019, 4.516465, 12.519541], [1.596214, 4.516465, 20.672387], [4.51673, 4.151643, 3.790277], [4.509925, 4.151643, 11.943123], [4.50312, 4.151643, 20.095969], [5.374585, 5.688972, 6.10097], [5.36778, 5.688972, 14.253816], [3.267208, 2.804972, 6.1283], [3.260403, 2.804972, 14.281146], [3.253598, 2.804972, 22.433992], [-0.0, -0.0, -0.0], [5.761195, -0.0, 8.152846], [5.75439, -0.0, 16.305692], [2.877195, 2.884, 8.152846], [2.87039, 2.884, 16.305692], [5.764598, -0.0, 4.076423], [5.757793, -0.0, 12.229269], [5.750988, -0.0, 20.382115], [2.880598, 2.884, 4.076423], [2.873793, 2.884, 12.229269], [2.866988, 2.884, 20.382115], [2.913039, 5.62171, 2.034009], [2.906234, 5.62171, 10.186855], [2.899429, 5.62171, 18.339701], [5.735559, 2.73771, 2.042415], [5.728754, 2.73771, 10.195261], [5.721949, 2.73771, 18.348107], [2.848156, 0.14629, 6.118838], [2.841351, 0.14629, 14.271684], [0.025637, 3.03029, 6.110432], [5.786832, 3.03029, 14.263278], [5.780027, 3.03029, 22.416124], [1.081091, 1.853683, 23.894733], [1.129509, 1.853683, 31.674046], [1.177927, 1.853683, 39.453359], [3.917543, 1.090285, 24.882948], [3.965961, 1.090285, 32.662261], [4.014379, 1.090285, 40.441574], [3.924152, 1.090285, 0.517793], [1.837239, 4.677715, 23.847362], [1.885657, 4.677715, 31.626675], [1.934075, 4.677715, 39.405988], [4.673691, 3.914317, 24.835577], [4.722109, 3.914317, 32.61489], [4.770527, 3.914317, 40.394203], [4.6803, 3.914317, 0.470422], [0.770652, 0.380302, 26.333133], [0.81907, 0.380302, 34.112446], [0.867488, 0.380302, 41.891759], [2.124339, 3.264302, 26.286833], [2.172757, 3.264302, 34.066146], [2.221175, 3.264302, 41.845459], [1.057752, 1.793715, 28.772604], [1.10617, 1.793715, 36.551917], [1.154588, 1.793715, 44.33123], [3.9893, 1.030317, 27.78439], [4.037718, 1.030317, 35.563703], [4.086136, 1.030317, 43.343016], [1.8139, 4.737683, 28.725233], [1.862318, 4.737683, 36.504546], [1.910736, 4.737683, 44.283859], [4.745448, 3.974285, 27.737019], [4.793866, 3.974285, 35.516332], [4.842284, 3.974285, 43.295645], [4.98413, 5.387698, 22.397177], [5.032548, 5.387698, 30.17649], [5.080966, 5.387698, 37.955803], [5.129384, 5.387698, 45.735116], [3.678861, 2.503698, 30.22279], [3.727279, 2.503698, 38.002103], [3.775697, 2.503698, 45.781416], [5.761391, -0.0, 24.365155], [5.809809, -0.0, 32.144468], [5.858227, -0.0, 39.923781], [2.877391, 2.884, 24.365155], [2.925809, 2.884, 32.144468], [2.974227, 2.884, 39.923781], [2.884, 2.884, -0.0], [5.7856, -0.0, 28.254812], [5.834018, -0.0, 36.034125], [5.882436, -0.0, 43.813438], [2.9016, 2.884, 28.254812], [2.950018, 2.884, 36.034125], [2.998436, 2.884, 43.813438], [2.923314, 5.452204, 26.330356], [2.971732, 5.452204, 34.109669], [3.02015, 5.452204, 41.888982], [5.739677, 2.568204, 26.28961], [5.788095, 2.568204, 34.068923], [5.836513, 2.568204, 41.848236], [2.831468, 0.315796, 22.399954], [2.879886, 0.315796, 30.179267], [2.928304, 0.315796, 37.95858], [2.976722, 0.315796, 45.737893], [5.831523, 3.199796, 30.220013], [0.111941, 3.199796, 37.999326], [0.160359, 3.199796, 45.778639]]}, "structure_after_relaxing_A": {"symbols": ["O", "O", "O", "O", "O", "O", "O", "O", "O", "O", "O", "O", "O", "O", "O", "O", "O", "O", "O", "O", "O", "O", "O", "O", "O", "O", "O", "O", "O", "O", "O", "O", "O", "Zr", "Zr", "Zr", "Sn", "Sn", "Sn", "Sn", "Sn", "Zr", "Zr", "Zr", "Sr", "Sr", "Sr", "Sr", "Sr", "Sr", "Sr", "Sr", "Sr", "Sr", "Sr", "O", "O", "O", "O", "O", "O", "O", "O", "O", "O", "O", "O", "O", "O", "O", "O", "O", "O", "O", "O", "O", "O", "O", "O", "O", "O", "O", "O", "O", "O", "O", "O", "O", "O", "O", "O", "O", "O", "O", "In", "In", "In", "Sc", "Sc", "Sc", "Sc", "Sc", "Sc", "Sc", "In", "In", "In", "Y", "Y", "Y", "Y", "Y", "Y", "Y", "Y", "Y", "Y", "Y", "Y", "Y"], "cell": [[5.768, 0.0, 0.0], [0.0, 5.768, 0.0], [0.138645, 0.0, 47.703094]], "positions": [[1.28393, 1.677874, 47.214047], [1.263969, 1.632465, 7.862575], [1.265896, 1.626629, 16.013448], [4.125062, 1.267643, 8.438993], [4.13366, 1.283514, 16.593974], [1.832706, 4.590829, 47.189143], [1.629328, 4.500357, 7.8667], [1.6139, 4.49428, 16.000089], [4.490421, 4.135535, 8.443118], [4.475525, 4.148979, 16.591814], [0.386539, 0.082609, 2.03765], [0.379805, 0.079028, 10.204723], [0.417711, 0.07708, 18.364285], [2.483916, 2.993335, 2.030795], [2.487182, 2.963028, 10.177393], [2.449335, 2.998789, 18.330563], [1.248642, 1.59806, 4.362163], [1.23766, 1.616357, 12.515416], [1.289746, 1.597962, 20.744968], [4.15482, 1.242406, 3.788681], [4.144566, 1.251535, 11.938997], [4.153531, 1.263387, 19.973485], [1.60077, 4.505078, 4.378361], [1.603019, 4.516465, 12.519541], [1.708722, 4.633226, 20.827396], [4.51603, 4.146271, 3.796636], [4.509925, 4.151643, 11.943123], [4.574028, 4.125153, 20.013645], [5.371674, 5.688182, 6.104722], [5.36778, 5.688972, 14.253816], [3.266072, 2.800659, 6.13292], [3.260403, 2.804972, 14.281146], [3.39921, 2.585539, 22.337866], [-0.068457, -0.00733, 0.002381], [5.761195, 0.0, 8.152846], [5.762081, -0.004821, 16.304857], [2.877195, 2.884, 8.152846], [2.86815, 2.888414, 16.306031], [5.761918, -0.011641, 4.081551], [5.757793, 0.0, 12.229269], [5.749494, 0.017243, 20.38869], [2.878407, 2.871999, 4.065534], [2.873793, 2.884, 12.229269], [2.927897, 2.920056, 20.378152], [2.890023, 5.582703, 2.08748], [2.906234, 5.62171, 10.186855], [2.913499, 5.630407, 18.322098], [5.76135, 2.710069, 2.091805], [5.728754, 2.73771, 10.195261], [5.720949, 2.713029, 18.3001], [2.84783, 0.1424, 6.124999], [2.841351, 0.14629, 14.271684], [0.023624, 3.024375, 6.114846], [5.786832, 3.03029, 14.263278], [5.808642, 3.113305, 22.416779], [1.307294, 1.660095, 23.862204], [1.129509, 1.853683, 31.674046], [1.173515, 1.860186, 39.45747], [4.044706, 1.141336, 24.862267], [3.965961, 1.090285, 32.662261], [4.018319, 1.098007, 40.433682], [3.958768, 1.039664, 0.266682], [1.938569, 4.698354, 23.902739], [1.885657, 4.677715, 31.626675], [1.928029, 4.676752, 39.399613], [4.696671, 3.943505, 24.839937], [4.722109, 3.914317, 32.61489], [4.756196, 3.930469, 40.410213], [4.708178, 3.933191, 0.271209], [0.801207, 0.369863, 26.353122], [0.81907, 0.380302, 34.112446], [0.88732, 0.386203, 41.885151], [2.113482, 3.260195, 26.276158], [2.172757, 3.264302, 34.066146], [2.218848, 3.273336, 41.845065], [1.047923, 1.791025, 28.770969], [1.10617, 1.793715, 36.551917], [1.188192, 1.780903, 44.351075], [4.004546, 1.041997, 27.741974], [4.037718, 1.030317, 35.563703], [4.129597, 1.054406, 43.30954], [1.791835, 4.7139, 28.757823], [1.862318, 4.737683, 36.504546], [1.937698, 4.752467, 44.289165], [4.731055, 3.973688, 27.736861], [4.793866, 3.974285, 35.516332], [4.875513, 3.97032, 43.311601], [5.039574, 5.641718, 22.320924], [5.023984, 5.387001, 30.177206], [5.080966, 5.387698, 37.955803], [5.166555, 5.423735, 45.730298], [3.674031, 2.49709, 30.217569], [3.727279, 2.503698, 38.002103], [3.760349, 2.529335, 45.752998], [5.826903, -0.035411, 24.367594], [5.809809, 0.0, 32.144468], [5.861328, 0.001595, 39.921983], [2.891329, 2.878184, 24.368521], [2.925809, 2.884, 32.144468], [2.969239, 2.889395, 39.923307], [2.927823, 2.894727, 0.005191], [5.795441, -0.011757, 28.252154], [5.834018, 0.0, 36.034125], [5.905404, -0.003027, 43.800307], [2.887199, 2.883628, 28.248197], [2.950018, 2.884, 36.034125], [3.006468, 2.892543, 43.79986], [2.955708, 5.457284, 26.265308], [2.971732, 5.452204, 34.109669], [3.036548, 5.461741, 41.888151], [5.707042, 2.541555, 26.322382], [5.788095, 2.568204, 34.068923], [5.827133, 2.563435, 41.844128], [2.782958, 0.357329, 22.441243], [2.87703, 0.309471, 30.180431], [2.928304, 0.315796, 37.95858], [2.951154, 0.344569, 45.777024], [5.830869, 3.201281, 30.218765], [0.111941, 3.199796, 37.999326], [0.161959, 3.180951, 45.7814]]}}, "run_times": ["r²SCAN relaxation of a strained layer in the DFT code, 4 runs (20 atoms): 49 to 226 s each on 16 vCPUs (AMD EPYC, Intel Xeon).", "r²SCAN bands and permittivity of a strained layer in the DFT code, 2 runs (20 atoms): 111 to 128 s each on 16 vCPUs (Intel Xeon).", "r²SCAN, HSE06, dielectric-dependent hybrid and spin–orbit levels of a strained layer in the DFT code, 2 runs (20 atoms): 115 to 172 s each on 16 vCPUs (AMD EPYC).", "r²SCAN relaxation of the superlattice (120 atoms): 662 s on 16 vCPUs (Intel Xeon)."]}